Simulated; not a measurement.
{"formula": "Sc5Pd2Ga5", "space_group": "Immm", "property": "orbital make-up of the electronic states", "method": {"name": "r²SCAN, with Löwdin's projections of the states", "program": "our DFT code", "known_error": "In our tests on 61 crystals, our DFT code and VASP agreed within 0.05 eV on a centre and 1 point on a share nine times in ten, but another choice of orbitals often changes a share by 10 to 60% of itself, and typically moves a centre by 0.1 eV, or by 0.3 for an early metal's d and 0.7 for a metal's p."}, "notes": ["Our DFT code projects the states on free atoms' orbitals, made orthogonal by Löwdin's method, and our own script averages over energy, so counts and shares are approximate.", "A shell's centre is the mean energy of the middle 80% of its filled states, over all its element's atoms, and its marks are the means around their 10% and 90% points. Its count includes its share of the bonds, so a formally empty shell has one too.", "Energies are from the Fermi level, and states are counted down to −12 eV, or −17 for Sc 3d, Ga 4s and Ga 4p. A shell may have gaps between its marks, so its centre is a mean and needn't be a level. Weight in a distant band can pull a mark far out, and the centre too.", "Densities of states are of both spins, and are converged to about 5%, except beside narrow peaks and in dips. Those at the Fermi level are averaged over about 0.1 eV, so beside a steep edge they take in its tail.", "The rest of the states lies in shells that aren't named, such as most elements' outer s, or in no orbital, as between the atoms. Most metals' empty p shells aren't projected on, so their neighbours' counts and shares take in part of that weight.", "The d shell of Sc is wide enough to take in part of the neighbours' states, so its weight in the filled states and at the Fermi level can be too high."], "values": {"filled_shells": {"Sc 3d": {"electrons_per_atom": 1.8, "centre_eV": -1.62, "lower_mark_eV": -5.3, "upper_mark_eV": -0.2}, "Pd 4d": {"electrons_per_atom": 9.2, "centre_eV": -3.71, "lower_mark_eV": -4.8, "upper_mark_eV": -2.3}, "Ga 4s": {"electrons_per_atom": 1.2, "centre_eV": -6.63, "lower_mark_eV": -8.9, "upper_mark_eV": -2.4}, "Ga 4p": {"electrons_per_atom": 2.5, "centre_eV": -2.55, "lower_mark_eV": -6.1, "upper_mark_eV": -0.5}}, "states_at_the_fermi_level_per_eV_per_atom": 0.66, "mean_states_per_eV_per_atom_in_ranges_from_the_fermi_level": {"−1.5 to 0 eV": 0.61, "−0.3 to 0 eV": 0.71, "0 to 0.3 eV": 0.55, "0 to 1.5 eV": 0.58}, "shares_at_the_fermi_level_percent": {"Sc 3d": 54, "Ga 4p": 31, "Pd 4d": 7, "Ga 4s": 2, "the rest": 6}, "states_at_the_fermi_level_per_eV_per_atom_of_its_element": {"Sc 3d": 0.86, "Pd 4d": 0.29, "Ga 4s": 0.024, "Ga 4p": 0.5}}, "structure": {"cell": {"a": 4.31, "b": 8.754, "c": 11.664}, "sites": [["Sc", "2a", 0, 0, 0], ["Sc", "8l", 0, 0.3062, 0.145], ["Pd", "4j", 0.5, 0, 0.16], ["Ga", "2c", 0.5, 0.5, 0], ["Ga", "4h", 0, 0.2928, 0.5], ["Ga", "4i", 0, 0, 0.2713]], "relaxed_in": "r²SCAN", "starting_structure": "a calculated one from the Alexandria database"}, "ground_state": {"method": "r²SCAN", "program": "our DFT code", "energy_above_hull_meV_per_atom": 38, "magnetic_order": "none"}, "notes_on_the_results": {"notes": ["Within 1.5 eV of the Fermi level the density of states, per eV and atom and averaged over about 0.1 eV, is highest (1.00) at the upper end of that range. Within 1.5 eV of the Fermi level it is lowest (0.27) at +0.70 eV."]}, "run_times": {"this_property": ["Our DFT code, r²SCAN single point with density of states (12 atoms, 9×9×9 k-mesh, 17×17×17 k-mesh for the density of states): 79 s on 16 vCPUs (AMD EPYC)."]}}